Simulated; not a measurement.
{"formula": "La2ScTiO6", "space_group": "P2_1/c", "property": "refractive index and optical absorption", "method": {"name": "r²SCAN+U by independent particles, moved to HSE06's gap, without excitons, local fields, phonons or spin–orbit coupling", "program": "dft", "known_error": "We have no test on magnets, and in our tests on 54 other crystals with direct gaps over 1.2 eV, it missed the refractive index measured below the gap by 3% on average."}, "notes": ["In a magnet one shift for all transitions is crude, and those within an ion's own shell, which colour many such crystals, are missing. r²SCAN+U misplaces the f levels of La, so the transitions from or to them are unreliable.", "HSE06 can hold up moments and open a false gap in a compound that is really a metal, as many with one d electron or a mixed valence are.", "The onsets share the error of HSE06's gap. In our tests on seven magnetic oxides of Ti or V, HSE06's gap was 0.9 to 2.2 eV wider than the measured one.", "The remaining notes are on the crystal's structure and ground state.", "r²SCAN+U can choose the wrong magnetic order, or give one to a crystal that really has none.", "A U can give moments to a compound with one d electron that really has none, as it does the metal SrVO₃, and VO₂, whose ions really pair."], "caution": "The crystal's structure or ground state is in some doubt; see the notes after the results.", "values": {"refractive_index_at_long_wavelengths": 2.17, "electronic_permittivity": 4.72, "refractive_index_at_589_nm": 2.3, "refractive_index_at_589_nm_by_polarisation": {"along a": 2.27, "perpendicular to the ab plane": 2.29, "along b": 2.32}, "birefringence_at_long_wavelengths": 0.024, "birefringence_at_589_nm": 0.052, "abbe_number": null, "onset_of_direct_absorption_at_1_per_μm_eV": 2.37, "onset_above_band_gap_eV": 0.24, "onset_of_direct_absorption_at_10_per_μm_eV": 3.35, "direct_absorption_at_589_nm_per_μm": 0, "efficiency_of_an_ideal_solar_cell_0.5_μm_thick_by_direct_absorption_percent": 12.6}, "structure": {"cell": {"a": 5.665, "b": 5.725, "c": 9.752, "beta": 124.97}, "sites": [["La", "4e", 0.2623, 0.0487, 0.7521], ["Sc", "2a", 0, 0, 0], ["Ti", "2d", 0.5, 0, 0.5], ["O", "4e", 0.162, 0.0199, 0.2539], ["O", "4e", 0.2524, 0.7006, 0.045], ["O", "4e", 0.3456, 0.2062, 0.0509]], "relaxed_in": "r²SCAN+U (U = 1.4 eV on Ti)", "starting_structure": "a calculated one from the Alexandria database"}, "ground_state": {"method": "r²SCAN+U", "program": "dft", "energy_above_hull_meV_per_atom": 3, "magnetic_order": "ferromagnetic", "kind_of_order_is_decided_in_this_method": false}, "notes_on_the_results": {"notes": ["Every transition is moved up by 0.87 eV, which makes the least direct gap 2.26 eV, as in HSE06. The band gap in HSE06 is 2.13 eV, and without phonons nothing is absorbed between the two.", "The transition across r²SCAN+U's least direct gap, at Γ, is forbidden or nearly so: its Kane energy 2|p|²/m is under 0.01 eV. No transition at that point up to 3.0 eV higher has a mean Kane energy of 1 eV.", "The polarisations' onsets lie close together: their spread, from where one reaches 1 per μm to where all do, is 0.03 eV.", "Up to 9 eV, the mean ε₂, smoothed, has peaks of 1.2 at 2.6 eV, 1.4 at 3.5 eV and 5.9 at 6.9 eV.", "The mean index rises by 0.0468 from 656 to 486 nm, for an Abbe number of 27.7, which doesn't count, since the crystal absorbs at or near those wavelengths.", "Sunlight (AM1.5G) offers 11.9 mA/cm² above the band gap of 2.13 eV, of which a film 500 nm thick on a mirror, with no reflection at its front, absorbs 7.5 by direct transitions. With only the radiative loss of a perfect absorber with that gap, a film's efficiency would be 12.6%.", "The remaining notes are on the crystal's structure and ground state.", "The magnetic order is undecided, since the lowest states are too close to rank with confidence.", "The gap depends on the order: in r²SCAN+U and on the same k-points, another state, with opposed spins and no net moment, has a gap that is 0.15 eV wider."]}, "run_times": {"this_property": ["HSE06 single point with band energies (20 atoms, 36 k-points, bands at 10 k-points, spin-polarised): 1.7 min on 16 vCPUs (AMD EPYC).", "r²SCAN+U single point with independent-particle optics, 2 runs (20 atoms, 192 k-points, spin-polarised): 83 s (1 k-point for the optics, 94 empty bands) and 14 min (126 empty bands) on 16 vCPUs (AMD EPYC).", "Together these used 4.5 vCPU-hours."]}}